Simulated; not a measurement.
{"formula": "Mn3(BO3)2", "space_group": "Pnnm", "property": "surface energy and band edges", "of": {"face": "(0 1 1)", "termination": "O, with MnO at 0.16 Å beneath it as cut"}, "method": {"name": "r²SCAN+U (U = 1.7 eV on Mn) on a slab, with HSE06 for the band edges that are marked so", "program": "dft", "known_error": "Magnets with a gap are untested, and on ten faces of other crystals ionisation energies were on average 0.8 eV too low in r²SCAN and 0.4 eV off in HSE06, and up to 1.7 and 1.1 too low. No slab in those tests had a U."}, "notes": ["The slab was started in the crystal's magnetic order, and no other was tried at the face.", "The band edges are the crystal's own, and leave out the face's states in the gap.", "The moments are sizes, for each element's outermost atoms, however deep those lie. Each is within a sphere whose radius is about 0.4 of its atom's shortest bond, so a change in that bond at the face changes the value by that alone.", "The cut breaks 16.5 Mn–O (2.23 to 2.27 Å) bonds per nm², for the two new faces together.", "With a U, the d or f electrons at a face may have several states, and no other was sought.", "The slab is bare and stoichiometric. A learned potential (PET-OMat) chose its cut and starting positions, from which r²SCAN+U relaxed it, with its middle held. A reconstruction may have been missed.", "The remaining notes are on the crystal's structure and ground state.", "A non-collinear magnetic order, of which none was calculated, may be lower.", "In our tests on oxides of divalent Mn or Ni, the gap in r²SCAN with a U was mostly too narrow, by up to 1.8 eV.", "r²SCAN+U can choose the wrong magnetic order, or give one to a crystal that really has none."], "caution": "The crystal's structure or ground state is in some doubt; see the notes after the results.", "values": {"surface_energy_J_per_m2": 0.63, "ionisation_energy_eV": 5.17, "electron_affinity_eV": 1.95, "ionisation_energy_hse06_eV": 5.8, "electron_affinity_hse06_eV": 1.57, "gap_at_face_eV": 2.86, "empty_surface_states_below_conduction_bottom_eV": 0.36, "tensile_surface_stress_averaged_over_directions_N_per_m": 0.3, "outer_atoms_move_out_from_slab_middle_A": {"O": -0.17}, "moment_within_spheres_of_topmost_atoms_μB": {"Mn": 4.04}, "their_moment_within_spheres_in_the_crystal_μB": {"Mn": 4.25}}, "structure": {"cell": {"a": 4.657, "b": 5.686, "c": 8.696}, "sites": [["Mn", "2a", 0, 0, 0], ["Mn", "4f", 0, 0.5, 0.1882], ["B", "4g", 0.4606, 0.2573, 0], ["O", "4g", 0.2541, 0.682, 0], ["O", "8h", 0.1894, 0.7128, 0.3648]], "relaxed_in": "r²SCAN+U (U = 1.7 eV on Mn)", "starting_structure": "a measured one from the Crystallography Open Database", "slab": {"atoms": 110, "thickness_A": 23.8, "surface_cell": {"a": 4.66, "b": 10.39, "gamma": 90.0}}}, "ground_state": {"method": "r²SCAN+U", "program": "dft", "energy_above_hull_meV_per_atom": 0, "magnetic_order": "antiferromagnetic", "kind_of_order_is_decided_in_this_method": false}, "notes_on_the_results": {"notes": ["The remaining notes are on the crystal's structure and ground state.", "The magnetic order is undecided, since the lowest states are too close to rank with confidence.", "The gap depends on the order: in r²SCAN+U and on the same k-points, another state, with a net moment of 5.0 μB per formula unit, has a gap that is 0.18 eV narrower."]}, "run_times": {"this_property": ["The learned potential PET-OMat, first guess at the structure, which DFT may not use (22 atoms): 15 s on 4 vCPUs (Intel Xeon).", "The learned potential PET-OMat, screening and relaxations of candidate slabs, 4 runs: from 72 s (at most 96 atoms, 1 face) to 7.9 min (at most 96 atoms, 12 faces) on 16 vCPUs, summing to 18 min.", "r²SCAN+U relaxation in a fixed cell (66 atoms, 8 k-points, spin-polarised, cell with vacuum, 5 steps): 91 s on 16 vCPUs (AMD EPYC).", "r²SCAN+U single point, 2 runs (spin-polarised): 30 s (22 atoms, 60 k-points) and 5.7 min (66 atoms, 10 k-points, cell with vacuum) on 4 vCPUs.", "r²SCAN+U relaxation in a fixed cell, 5 runs (spin-polarised, cell with vacuum): from 42 s (44 atoms, 12 k-points, 5 steps) to 2.8 min (132 atoms, 4 k-points, 7 steps) on 16 vCPUs (AMD EPYC), summing to 7.9 min.", "r²SCAN+U single point, 10 runs (spin-polarised): from 11 s (22 atoms, 60 k-points) to 3.4 min (132 atoms, 9 k-points, cell with vacuum) on 16 vCPUs (AMD EPYC), summing to 11 min.", "r²SCAN+U single point with band energies, 3 runs (spin-polarised, cell with vacuum): from 2.4 min (66 atoms, 20 k-points, bands at 38 k-points) to 9.3 min (132 atoms, 9 k-points, bands at 17 k-points) on 16 vCPUs (AMD EPYC), summing to 16 min.", "r²SCAN+U single point with band energies, 2 runs (22 atoms, bands at 1 k-point, spin-polarised): 18 s (24 k-points) and 21 s (32 k-points) on 4 vCPUs (AMD EPYC).", "HSE06 single point with band energies (22 atoms, 24 k-points, bands at 2 k-points, spin-polarised): 40 s on 16 vCPUs (AMD EPYC).", "HSE06 single point, 3 runs (spin-polarised, cell with vacuum): from 1.7 min (44 atoms, 9 k-points) to 5.3 min (88 atoms, 4 k-points) on 16 vCPUs (AMD EPYC), summing to 10 min.", "Together these used 18 vCPU-hours.", "These runs were for 3 cuts of its faces together."]}}